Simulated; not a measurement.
{"formula": "K2Hg(CN)4", "space_group": "Fd-3m", "property": "relaxed structure and ground state", "method": {"name": "PBE0", "program": "dft", "in_general": "The crystal is relaxed with density functional theory in a plane-wave PAW code, using PBE0, a hybrid functional with a quarter of exact exchange, with spin. DFT starts from a learned potential's guess (PET-MAD or PET-OMat) where that lies near the starting structure, and from the starting structure too where the guess goes far. A few collinear magnetic orders are tried wherever a moment survives, and the relaxation keeps the starting symmetry unless such an order lowers it. All this is at 0 K, for perfectly ordered crystals, without zero-point energy, spin–orbit coupling, a Hubbard U or long-range dispersion forces. Here r²SCAN relaxes each crystal first and searches its magnetic orders. PBE0 then relaxes it again on a coarser k-mesh, and its energy is corrected to the usual mesh by the change that r²SCAN shows between the two. In HSE06, where we tested it, that leaves an error of about 2 meV per atom in an insulator, and up to 20 in a metal. Where both functionals give a crystal no moments and a gap of over 0.15 eV, and r²SCAN shows that the coarser mesh displaces its structure, that is corrected in the same way."}, "structure": {"origin_choice": 2, "cell": {"a": 12.926}, "sites": [["K", "16c", 0, 0, 0], ["Hg", "8b", 0.375, 0.375, 0.375], ["C", "32e", 0.2771, 0.2771, 0.2771], ["N", "32e", 0.2254, 0.2254, 0.2254]], "relaxed_in": "PBE0", "starting_structure": "a calculated one from the Materials Project", "before_relaxation": {"space_group": "Fd-3m", "origin_choice": 2, "cell": {"a": 13.026}, "sites": [["K", "16c", 0, 0, 0], ["Hg", "8b", 0.375, 0.375, 0.375], ["C", "32e", 0.2771, 0.2771, 0.2771], ["N", "32e", 0.2251, 0.2251, 0.2251]]}}, "values": {"volume_Å3_per_atom": 24.54, "density_g_per_cm3": 2.35, "formation_energy_eV_per_atom": 0.024, "band_gap_eV": 8.24, "least_direct_gap_eV": 8.33, "magnetic_order": "none"}, "notes_on_the_results": {"notes": ["Relaxed K₂Hg(CN)₄: space group Fd-3m, 22 atoms in the primitive cell, 24.54 Å³ per atom, 2.35 g/cm³", "Neighbours: K has 6 N at 2.95 Å [KN₆ octahedron, angles 77 to 103°]. Hg has 4 C at 2.19 Å [HgC₄ tetrahedron]. C has 1 N at 1.16 Å and 1 Hg at 2.19 Å (N–C–Hg 180°). N has 1 C at 1.16 Å and 3 K at 2.95 Å.", "Formation energy: 0.024 eV per atom, from bcc K (space group Im-3m), bcc Hg (space group Im-3m; PBE0 puts this form 18 meV per atom lower than α-Hg), graphite (space group P6_3/mmc) and N₂ molecules.", "Magnetism: no moments.", "r²SCAN had relaxed the crystal to 23.95 Å³ per atom.", "Band gap (PBE0): 8.24 eV, indirect, from X to Γ. The least direct gap is 8.33 eV, at Γ. On this structure r²SCAN's gap is 6.39 eV, and its least direct gap is 6.47 eV."]}, "run_times": {"this_calculation": ["The learned potential PET-MAD, first guess at the structure, which DFT may not use (22 atoms): 12 s on 4 vCPUs (Intel Xeon).", "r²SCAN single point, 4 runs (22 atoms): from 7 s (2×2×2 k-mesh) to 12 s (16 k-points, spin-polarised) on 4 vCPUs (AMD EPYC), summing to 37 s.", "r²SCAN relaxation (22 atoms, 16 k-points, 4 steps): 10 s on 4 vCPUs (AMD EPYC).", "PBE0 relaxation (22 atoms, 2×2×2 k-mesh, 5 steps): 27 s on 16 vCPUs (AMD EPYC).", "r²SCAN single point with band energies (22 atoms, 16 k-points, bands at 22 k-points): 7 s on 16 vCPUs (AMD EPYC).", "r²SCAN single point with band energies, 2 runs (22 atoms, 16 k-points): 10 s (bands at 18 k-points) and 10 s (bands at 17 k-points) on 4 vCPUs (AMD EPYC).", "PBE0 single point (22 atoms, 2×2×2 k-mesh): 8 s on 16 vCPUs (AMD EPYC).", "Together these used 16 vCPU-minutes."]}}